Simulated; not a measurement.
{"formula": "Na3VB6O13", "space_group": "P2_12_12_1", "property": "relaxed structure and ground state", "method": {"name": "revPBE+D3", "program": "dft", "in_general": "The crystal is relaxed with density functional theory in a plane-wave PAW code, using revPBE+D3, with spin. That is revPBE, a GGA functional, with the D3(BJ) correction for dispersion forces. DFT starts from a learned potential's guess (PET-MAD or PET-OMat) where that lies near the starting structure, and from the starting structure too where the guess goes far. A few collinear magnetic orders are tried wherever a moment survives, and the relaxation keeps the starting symmetry unless such an order lowers it. All this is at 0 K, for perfectly ordered crystals, without zero-point energy, spin–orbit coupling or a Hubbard U."}, "values": {"volume_Å3_per_atom": 10.69, "density_g_per_cm3": 2.65, "formation_energy_eV_per_atom": -2.302, "band_gap_eV": 3.4, "least_direct_gap_eV": 3.4, "magnetic_order": "none"}, "structure": {"cell": {"a": 7.687, "b": 10.245, "c": 12.491}, "sites": [["Na", "4a", 0.1309, 0.0046, 0.0165], ["Na", "4a", 0.2361, 0.2903, 0.2638], ["Na", "4a", 0.2445, 0.721, 0.2642], ["V", "4a", 0.05, 0.9926, 0.7466], ["B", "4a", 0.0347, 0.6297, 0.0777], ["B", "4a", 0.0347, 0.3707, 0.0765], ["B", "4a", 0.0942, 0.0009, 0.2743], ["B", "4a", 0.1942, 0.274, 0.5067], ["B", "4a", 0.1961, 0.726, 0.5061], ["B", "4a", 0.2293, 0.501, 0.9431], ["O", "4a", 0.0288, 0.8517, 0.8107], ["O", "4a", 0.0303, 0.1173, 0.3113], ["O", "4a", 0.0414, 0.1093, 0.8386], ["O", "4a", 0.0356, 0.8838, 0.3138], ["O", "4a", 0.1044, 0.8403, 0.4985], ["O", "4a", 0.1149, 0.5002, 0.0422], ["O", "4a", 0.1098, 0.1574, 0.494], ["O", "4a", 0.1257, 0.5119, 0.844], ["O", "4a", 0.1541, 0.3848, 0.4476], ["O", "4a", 0.169, 0.7285, 0.0777], ["O", "4a", 0.1709, 0.273, 0.0798], ["O", "4a", 0.1672, 0.6199, 0.4394], ["O", "4a", 0.224, 0.0009, 0.1969]], "relaxed_in": "revPBE+D3", "starting_structure": "a measured one from the Crystallography Open Database", "before_relaxation": {"space_group": "P2_12_12_1", "cell": {"a": 7.736, "b": 10.188, "c": 12.57}, "sites": [["Na", "4a", 0.1306, 0.0018, 0.0246], ["Na", "4a", 0.2315, 0.2884, 0.2622], ["Na", "4a", 0.236, 0.721, 0.2615], ["V", "4a", 0.0479, 0.9927, 0.7483], ["B", "4a", 0.0315, 0.6298, 0.0751], ["B", "4a", 0.0324, 0.3701, 0.0746], ["B", "4a", 0.096, 0.0005, 0.2776], ["B", "4a", 0.1987, 0.2742, 0.5053], ["B", "4a", 0.1994, 0.726, 0.5051], ["B", "4a", 0.225, 0.5015, 0.9411], ["O", "4a", 0.0269, 0.8519, 0.8116], ["O", "4a", 0.0315, 0.117, 0.3147], ["O", "4a", 0.0365, 0.1083, 0.8386], ["O", "4a", 0.0358, 0.884, 0.3163], ["O", "4a", 0.108, 0.8393, 0.4981], ["O", "4a", 0.11, 0.4998, 0.0392], ["O", "4a", 0.1118, 0.1585, 0.4954], ["O", "4a", 0.124, 0.5103, 0.8428], ["O", "4a", 0.1614, 0.3841, 0.4459], ["O", "4a", 0.1652, 0.7283, 0.0754], ["O", "4a", 0.1669, 0.2728, 0.077], ["O", "4a", 0.1709, 0.6195, 0.4392], ["O", "4a", 0.2247, 0.0007, 0.2017]]}}, "measured": ["The calculation began from the structure of COD 4502270 (Fan et al., Crystal Growth & Design, 2009, doi:10.1021/cg900877h)."], "notes_on_the_results": {"notes": ["Relaxed Na₃VB₆O₁₃: space group P2_12_12_1, 92 atoms in the primitive cell, 10.69 Å³ per atom, 2.65 g/cm³", "Neighbours: Na1 has 9 O at 2.37 to 3.11 Å. Na2 has 7 O at 2.36 to 2.86 Å [1 more O at 3.08 Å]. Na3 has 8 O at 2.40 to 2.99 Å [1 more O at 3.35 Å]. V has 4 O (2 at 1.66, 1 at 1.77 and 1 at 1.85 Å) [VO₄ tetrahedron, uneven bonds, angles 104 to 120°]. B1, B2 and B6 have 4 O at 1.44 to 1.53 Å. B3, B4 and B5 have 3 O at 1.37 to 1.39 Å. O1 has 1 V at 1.66 Å and 3 Na (1 at 2.39, 1 at 2.49 and 1 at 3.11 Å). O2, O4, O9 and O12 have 2 B at 1.37 to 1.48 Å (121 to 124° apart) and 2 Na at 2.40 to 2.64 Å. O3 has 1 V at 1.66 Å and 3 Na (1 at 2.56, 1 at 2.57 and 1 at 2.86 Å). O5 and O7 have 2 B at 1.37 to 1.45 Å (127° apart) and 1 Na at 2.59 to 2.61 Å. O6 has 3 B (2 at 1.52 and 1 at 1.53 Å). O8 has 1 B at 1.48 Å, 1 V at 1.77 Å (B–O–V 160°) and 2 Na at 2.50 and 2.77 Å. O10 and O11 have 2 B at 1.38 to 1.45 Å (121 to 122° apart) and 2 Na (1 at 2.36 to 2.40 and 1 at 2.88 to 2.95 Å). O13 has 1 B at 1.39 Å, 1 V at 1.85 Å (B–O–V 116°) and 3 Na (1 at 2.37, 1 at 2.99 and 1 at 3.08 Å). The shortest Na–B distance is 2.92 Å, Na–V 3.21 Å and Na–Na 3.78 Å.", "DFT ends in this structure both from the starting structure and from a learned potential's guess.", "Formation energy: −2.302 eV per atom, from bcc Na (space group Im-3m), bcc V (space group Im-3m), α-rhombohedral B (space group R-3m) and O₂ molecules.", "Magnetism: no moments survive from a start with parallel spins.", "Band gap (revPBE+D3): 3.40 eV, direct, at Γ."]}, "run_times": {"this_calculation": ["The learned potential PET-OMat, first guess at the structure, which DFT may not use (92 atoms): 46 s on 4 vCPUs (AMD EPYC).", "revPBE+D3 single point, 3 runs (92 atoms): from 30 s (12 k-points, spin-polarised) to 3.1 min (54 k-points) on 16 vCPUs (Intel Xeon), summing to 4.9 min.", "revPBE+D3 relaxation, 2 runs (92 atoms): 21 s (8 k-points, 6 steps) and 2.6 min (12 k-points, 9 steps) on 16 vCPUs (Intel Xeon).", "revPBE+D3 single point with band energies, 2 runs (92 atoms, 12 k-points): 23 s (bands at 4 k-points) and 61 s (bands at 45 k-points) on 16 vCPUs (Intel Xeon).", "s-dftd3, D3 dispersion energies at several volumes (92 atoms): 1 s on 4 vCPUs (AMD EPYC).", "Together these used 2.5 vCPU-hours."]}}